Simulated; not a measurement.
{"formula": "Ca2Ti2O5Se2", "space_group": "C2/m", "property": "electronic permittivity and Born charges", "method": {"name": "HSE06 perturbation theory, with the ions held, on the structure from r²SCAN", "program": "dft", "known_error": "In our tests of HSE06 on 19 crystals without moments, the electronic permittivity was typically 2% from the measured one, and at worst 35% too low."}, "notes": ["The indices and the reflectance, at normal incidence, hold well below the gap and above the vibrations, and the polarisability is by Clausius and Mossotti's relation. A single permittivity is a mean over directions, and the single index and the reflectance follow from the mean electronic permittivity. The principal indices are listed lowest first, and the birefringence is their spread.", "Tensors have x along a and y in the plane of a and b, and a Born tensor is that of the atom at its site's listed position, with a row for each direction of the field. An element's sites are numbered in the structure's order.", "The structure's stability wasn't tested in HSE06."], "caution": "Some of these results are doubtful; see the notes after them.", "structure": {"cell": {"a": 5.333, "b": 5.327, "c": 12.468, "beta": 92.86}, "sites": [["Ca", "4i", 0.455, 0, 0.6976], ["Ti", "4i", 0.0169, 0, 0.1439], ["O", "2a", 0, 0, 0], ["O", "8j", 0.2283, 0.2518, 0.8133], ["Se", "4i", 0.0652, 0, 0.4119]], "relaxed_in": "r²SCAN", "starting_structure": "a calculated one from the Alexandria database"}, "values": {"electronic_permittivity": 4.94, "refractive_index": 2.22, "principal_refractive_indices": [2.174, 2.177, 2.314], "birefringence": 0.14, "reflectance_below_the_gap": 0.144, "electronic_polarisability_Å3_per_formula_unit": 24.0, "electronic_permittivity_tensor": [[4.81, 0, -0.19], [0, 4.73, 0], [-0.19, 0, 5.29]], "born_charges_e": [{"site": "Ca", "mean": 2.37, "tensor": [[2.35, 0, -0.02], [0, 2.3, 0], [-0.05, 0, 2.47]]}, {"site": "Ti", "mean": 6.22, "tensor": [[6.18, 0, -0.18], [0, 6.18, 0], [0.02, 0, 6.3]]}, {"site": "O1", "mean": -2.93, "tensor": [[-0.75, 0, 0.23], [0, -0.75, 0], [0, 0, -7.3]]}, {"site": "O2", "mean": -3.04, "tensor": [[-3.5, -1.66, 0.07], [-1.67, -3.51, -0.03], [-0.04, -0.07, -2.1]]}, {"site": "Se", "mean": -1.05, "tensor": [[-1.15, 0, -0.05], [0, -1.09, 0], [0.12, 0, -0.92]]}]}, "ground_state": {"method": "r²SCAN", "program": "dft", "energy_above_hull_meV_per_atom": 102, "magnetic_order": "none"}, "notes_on_the_results": {"notes": ["Where the gap without exact exchange is narrow or closed, as it is here, HSE06's electronic permittivity can be far off.", "The remaining notes are on the crystal's structure and ground state.", "In r²SCAN, a gap as narrow as this crystal's is often half the real one, or less."]}, "run_times": {"this_property": ["HSE06 single point (11 atoms, 50 k-points): 21 s on 16 vCPUs (Intel Xeon).", "HSE06 DFPT permittivity and Born charges with their ground state (11 atoms, 50 k-points, further k-points of its own for the field's response): 2.6 min on 16 vCPUs (Intel Xeon).", "Together these used 48 vCPU-minutes."]}}